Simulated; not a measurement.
{"formula": "Mg3HgS4", "space_group": "P-43m", "property": "point defect", "of": {"defect": "Mg vacancy"}, "method": {"name": "HSE06 supercell at one k-point, with the atoms held where r²SCAN left them after a search in PBEsol, and corrected for its size", "program": "VASP 6.6.1, with our DFT code for the band gap and the permittivities, and pydefect 0.10.1 for the correction", "known_error": "This sort of defect wasn't checked systematically, but donors' levels deeper than 0.1 eV were 0.3 eV from measured ones on average, and anion vacancies' 0.5 eV; it binds localised holes less deeply than our study in r²SCAN, by up to 2 eV in the widest gaps."}, "notes": ["The remaining notes are on the crystal's structure and ground state.", "The gap in r²SCAN is typically 20 to 30% too narrow, by our tests."], "caution": "Some of these results are doubtful; see the notes after them.", "values": {"stable_charges": null, "transition_levels": null}, "structure": {"cell": {"a": 5.724}, "sites": [["Mg", "3c", 0, 0.5, 0.5], ["Hg", "1a", 0, 0, 0], ["S", "4e", 0.2587, 0.2587, 0.2587]], "relaxed_in": "r²SCAN", "starting_structure": "a calculated one, made by putting other elements into a structure from the Materials Project or the Crystallography Open Database and relaxing it with the learned potential PET-OMat"}, "ground_state": {"method": "r²SCAN", "program": "our DFT code", "energy_above_hull_meV_per_atom": 34, "magnetic_order": "none"}, "notes_on_the_results": {"notes": ["Charges from +4 to −2 were calculated, in a supercell of 48 atoms whose images lie 9.9 Å apart. There, at one mean-value k-point, away from Γ, VASP relaxed 45 defect structures with PBEsol, and then, with r²SCAN, the best at each charge that the defect held. A relaxation stops, often at its first step in the second functional, once it is predicted to gain under 4 meV more in the first or 8 meV in the second, and that gain is counted. One that runs out of steps may have up to 50 meV left. The size correction (after Kumagai and Oba) uses a static permittivity of 8.5.", "VASP then ran HSE06 on seven of the defect's structures and on the perfect cell, with the atoms held. Those are the states that were stable in r²SCAN or might become so, and the hybrid hasn't tested any other charge. The valence-band top is the perfect cell's highest level, moved by r²SCAN's step from its k-point to the true top, and the gap of 3.0 eV is HSE06's by our DFT code. These values leave out spin–orbit coupling, which narrows the ground state's gap by 0.02 eV.", "Its levels in HSE06 aren't settled, since not every run finished soundly.", "Counting from the valence-band top, the study from r²SCAN's energies, in the same gap, has (+4/+2) at 0.36 eV; (+2/0) at 1.01 eV; (0/−1) unsettled at 1.25 eV; (−1/−2) at 1.80 eV. That study's energy at a charge of −1 isn't plain r²SCAN's, whose self-interaction tends to spread a carrier. The trapped hole's energy is taken from its orbital, as calculated in the same structure without that carrier.", "These further numbers aren't settled. By HSE06's own states, at +4, +3, +2, 0, −1 and −2, (+4/+2) lies 0.47 eV above the valence-band top, (+2/0) lies 1.09 eV above the valence-band top, the metastable (−1/−2) lies 1.33 eV above the valence-band top and (0/−2) lies 1.34 eV below the conduction-band bottom.", "Another form of this crystal is 4 meV per atom lower, so this one may be unstable to a distortion that this supercell can't hold."]}, "run_times": {"this_property": ["Our DFT code, r²SCAN single point (8 atoms, 54 k-points): 3 s on 4 vCPUs (AMD EPYC 9R45).", "Our DFT code, HSE06 single point with band energies (8 atoms, 54 k-points, bands at 2 k-points): 20 s on 16 vCPUs (AMD EPYC).", "Our DFT code, r²SCAN single point with band energies (8 atoms, 5×5×5 k-mesh, bands at 4 k-points): 5 s on 4 vCPUs (Intel Xeon 6975P-C).", "Our DFT code, r²SCAN DFPT Γ-point phonons, permittivity and Born charges with their ground state (8 atoms, 5×5×5 k-mesh, further k-points of its own for the field's response): 23 s on 16 vCPUs (AMD EPYC).", "pydefect, finite-size charge corrections, 56 runs: 2 to 3 s each on 4 vCPUs, summing to 1.9 min.", "Its runs, timed or not, include those on the perfect crystal, and the semilocal search for the defect's structures."]}}